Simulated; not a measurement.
{"material": "amorphous SiO₂/largely crystalline HfO₂ with an oxide layer of Sc", "family": "dipole layers between amorphous silica and largely crystalline hafnia", "design": {"dopant": "Sc", "codopant": null, "share": 50}, "added_cations_1e14_per_cm2": {"Sc": 7.26}, "method": "Learned potentials made this structure. NEP89 quenched the two films, and PET-MAD relaxed them, and then, with every mass set to 25 u, melted the middle of the stack at 5000 K, held it at 3200 K for 4.5 ps, cooled it to 1400 K in 9 ps and then to 100 K, and relaxed it. r²SCAN at 500 eV (PAW, Γ point, dipole correction) then relaxed it for up to 12 steps, towards 0.12 eV/Å. Atoms tagged 0 stayed where the potentials put them, and those tagged 2 moved as one body. The undoped stacks' and crystalline oxides' values were calculated beforehand in the DFT code, with the same PAW files. A threshold shift is the vacuum step of a blank, which is the same stack with a layer of HfO₂, less this stack's.", "check_against_measurements": "This method missed its check: for six elements, differences between mean shifts were 0.32 V off, where 0.25 was allowed and predicting no change gives 0.44. That supports a large change's direction, and not its size. The other quantities are unchecked. Measured with Sc alone, in other stacks: −0.05 V for a whole film of its oxide, with fixed charge taken out (Adachi et al., ECS Transactions 11(4), 157, 2007).", "limits": "There is no silicon channel, gate metal or fixed charge, and the layer was put at the interface by hand. The potentials have no explicit long-range electrostatics. PET-MAD's energies favour large dipoles more than r²SCAN's do, so it probably exaggerates differences between layers. The slab's free faces can set its gap. The melt's height is fixed by an assumed volume for each oxide, which the added thickness mostly repeats.", "note": "This is one small glass. Its step scatters from glass to glass by 0.6 to 1.2 V, depending on the layer, so only the mean of many is a prediction. A state's shares are as the DFT code divides it among the atoms, and another division would give other shares.", "zero_of_the_shifts": "The blank only adds HfO₂ to HfO₂, which should shift nothing, yet its vacuum step lies 0.26 ± 0.05 V from that of the stack with no layer, for an unknown cause. So the zero of these shifts is unsure by about that much, and those from the blank were mostly more negative than the measured ones. This layer's mean shift is negative from the blank and positive from the stack with no layer, so the calculation doesn't show which way it moves a threshold.", "threshold_shift_of_all_cells_V": {"mean": -0.062, "standard_error": 0.065, "cells": 127, "mean_from_the_stack_with_no_layer": 0.209}, "r2SCAN": {"vacuum_step_hafnia_less_silica_eV": -1.229, "slab_gap_eV": 4.407, "highest_filled_state_shares": {"Si": 0.0, "O": 0.95, "Hf": 0.02, "Sc": 0.03}, "lowest_empty_state_shares": {"Si": 0.0, "O": 0.34, "Hf": 0.4, "Sc": 0.26}, "threshold_shift_V": -0.019, "largest_force_left_eV_per_angstrom": 0.119, "dopants": {"Sc": {"effective_coordination_number": 4.91, "oxygen_bond_angstrom": 2.068, "share_of_its_oxygens_on_Si": 0.38, "share_of_its_oxygens_on_Hf": 0.79}}, "Si_O_Si_bridges": 41, "oxygens_on_one_Si": 14, "O_O_bonds": 0}, "structure_from_the_learned_potentials": {"cell_angstrom": [10.5, 10.5, 29.0], "elements": "Si O O O O O O Si O Si O O Si O Si Si O O O O O O O Si O Si Si Si O Si O O Si O Si O O O Si Si O O O O O O Si Si O O O O O O Si Si O O O O O Si Si O O O O Si O Si O Si Hf O O Hf O O Hf Hf Hf O O Hf O O Hf O O O O O O Hf Hf O O Hf O O O O O O O O Hf O O Hf O O Hf Hf O O Hf O O O O O O Hf O Hf O O O Hf O O O Hf Hf Hf Hf O O O O O Hf Hf Sc O O O Sc O Sc O O Sc Sc O Sc O O Sc O Sc O O", "tags": "11101010101011101001100101010110001111101001011000011100110100110100000121111222111222112121221211121112111222122122121122212111121221212121222211111111111111111111", "positions_angstrom": [[8.207, 2.717, 11.263], [2.54, 9.961, 11.838], [5.947, 2.486, 14.496], [4.388, 4.452, 6.304], [9.569, 9.594, 18.904], [7.135, 4.186, 6.237], [0.753, 1.5, 12.002], [8.097, 5.47, 6.613], [8.7, 1.186, 11.661], [2.338, 1.19, 6.049], [6.32, 1.342, 10.039], [5.652, 2.505, 7.682], [5.369, 7.985, 9.891], [7.72, 5.84, 10.485], [2.957, 4.128, 13.093], [0.326, 8.301, 8.674], [8.835, 7.44, 12.13], [5.387, 7.601, 8.282], [7.51, 8.94, 7.215], [6.913, 8.2, 10.364], [6.226, 5.134, 14.192], [2.685, 3.723, 8.017], [7.8, 0.941, 7.806], [0.677, 2.964, 11.326], [9.202, 10.196, 5.66], [4.131, 9.647, 12.014], [0.176, 9.542, 5.991], [4.206, 7.34, 17.273], [9.549, 5.746, 5.912], [6.704, 3.652, 13.724], [0.875, 5.216, 14.972], [5.148, 8.707, 6.02], [6.307, 1.23, 8.453], [0.181, 9.492, 7.605], [1.457, 8.91, 11.291], [4.107, 2.548, 16.771], [9.467, 7.946, 9.587], [4.45, 6.83, 10.675], [7.448, 4.8, 9.291], [5.132, 10.328, 6.276], [2.872, 3.606, 14.634], [1.743, 5.409, 6.076], [5.978, 4.854, 8.518], [1.706, 5.063, 17.493], [0.517, 6.892, 7.883], [3.405, 1.896, 9.81], [3.544, 6.986, 12.043], [0.481, 6.482, 6.309], [0.49, 7.967, 5.524], [2.345, 2.781, 5.591], [3.814, 0.568, 5.731], [4.666, 9.359, 10.481], [1.473, 8.778, 9.685], [9.636, 3.561, 11.666], [2.765, 4.144, 6.446], [6.256, 7.944, 6.951], [7.914, 3.314, 9.784], [4.252, 8.237, 12.847], [8.501, 5.274, 8.188], [8.239, 3.54, 14.202], [6.557, 0.323, 5.614], [7.849, 10.387, 6.544], [10.047, 0.487, 12.361], [0.022, 9.509, 11.811], [1.267, 0.123, 5.419], [0.985, 2.807, 9.752], [5.297, 0.058, 7.902], [2.272, 2.344, 8.762], [1.971, 1.234, 7.632], [5.749, 4.013, 7.128], [7.004, 6.656, 6.333], [8.304, 7.386, 10.616], [9.95, 2.234, 23.146], [1.652, 0.504, 19.865], [7.246, 4.011, 19.919], [0.944, 5.737, 19.331], [7.391, 8.206, 14.841], [3.552, 3.982, 23.572], [2.11, 7.481, 22.051], [4.701, 5.73, 23.139], [0.729, 2.34, 19.471], [2.18, 1.082, 15.34], [1.697, 9.739, 17.405], [9.948, 5.733, 23.154], [5.95, 5.732, 21.554], [5.992, 0.48, 23.52], [8.365, 0.393, 17.977], [2.039, 3.998, 19.902], [8.8, 7.484, 23.581], [4.044, 3.093, 12.547], [8.804, 0.49, 23.58], [7.111, 0.444, 19.923], [8.801, 3.981, 23.576], [4.699, 9.228, 23.144], [0.897, 9.168, 19.225], [0.7, 9.226, 21.569], [7.116, 2.235, 17.902], [8.514, 3.738, 18.178], [8.939, 6.187, 14.79], [0.743, 3.984, 23.519], [6.627, 7.441, 19.833], [4.783, 3.826, 19.415], [4.546, 0.113, 15.878], [3.228, 9.23, 21.757], [1.852, 7.481, 19.97], [3.469, 5.653, 12.922], [1.054, 6.723, 16.244], [8.479, 2.234, 21.757], [0.744, 0.483, 23.519], [7.365, 7.483, 22.047], [0.106, 2.759, 14.358], [3.552, 7.481, 23.571], [9.951, 9.232, 23.156], [6.027, 5.572, 19.325], [8.478, 9.235, 21.77], [3.224, 5.731, 21.755], [4.126, 1.852, 14.848], [0.707, 2.232, 21.563], [2.898, 7.33, 16.348], [4.611, 0.648, 19.057], [0.698, 5.736, 21.567], [3.231, 2.23, 21.762], [5.993, 3.988, 23.519], [5.882, 2.147, 19.458], [3.553, 0.479, 23.575], [5.774, 9.306, 19.433], [10.002, 0.754, 16.648], [4.368, 5.928, 18.115], [7.652, 0.476, 15.954], [7.366, 0.484, 22.052], [9.6, 3.44, 16.587], [8.477, 5.734, 21.766], [5.992, 7.478, 23.515], [7.07, 6.288, 15.575], [7.363, 3.984, 22.047], [0.788, 10.246, 15.653], [4.699, 2.231, 23.151], [6.89, 9.43, 17.822], [5.953, 2.238, 21.569], [10.007, 4.368, 19.354], [0.742, 7.483, 23.529], [5.953, 9.227, 21.562], [2.114, 3.981, 22.046], [2.115, 0.48, 22.048], [4.797, 1.875, 11.156], [5.515, 7.462, 16.314], [1.53, 4.045, 12.226], [9.781, 0.167, 13.944], [8.941, 1.887, 15.216], [9.386, 1.929, 18.974], [3.317, 3.924, 18.076], [1.964, 7.438, 11.813], [6.866, 3.201, 12.113], [6.274, 9.57, 15.91], [9.129, 8.044, 13.94], [1.845, 2.346, 17.807], [3.281, 0.672, 17.47], [0.219, 7.15, 18.024], [7.228, 5.368, 17.537], [1.165, 3.319, 15.91], [0.362, 8.313, 15.099], [9.953, 4.531, 13.769], [4.733, 0.465, 12.695], [4.237, 8.563, 18.346]]}, "structure_after_r2SCAN": {"cell_angstrom": [10.5, 10.5, 29.0], "elements": "Si O O O O O O Si O Si O O Si O Si Si O O O O O O O Si O Si Si Si O Si O O Si O Si O O O Si Si O O O O O O Si Si O O O O O O Si Si O O O O O Si Si O O O O Si O Si O Si Hf O O Hf O O Hf Hf Hf O O Hf O O Hf O O O O O O Hf Hf O O Hf O O O O O O O O Hf O O Hf O O Hf Hf O O Hf O O O O O O Hf O Hf O O O Hf O O O Hf Hf Hf Hf O O O O O Hf Hf Sc O O O Sc O Sc O O Sc Sc O Sc O O Sc O Sc O O", "tags": "11101010101011101001100101010110001111101001011000011100110100110100000121111222111222112121221211121112111222122122121122212111121221212121222211111111111111111111", "positions_angstrom": [[8.178, 2.635, 11.105], [2.563, 9.912, 11.829], [5.994, 2.508, 14.366], [4.388, 4.452, 6.304], [9.562, 9.554, 18.531], [7.135, 4.186, 6.237], [0.763, 1.427, 11.821], [8.097, 5.47, 6.613], [8.697, 1.118, 11.489], [2.338, 1.19, 6.049], [6.349, 1.315, 10.038], [5.652, 2.505, 7.682], [5.403, 7.958, 9.896], [7.715, 5.752, 10.482], [2.937, 4.089, 13.03], [0.326, 8.301, 8.674], [9.001, 7.227, 12.027], [5.387, 7.601, 8.282], [7.51, 8.94, 7.215], [6.954, 8.122, 10.377], [6.211, 5.172, 13.904], [2.685, 3.723, 8.017], [7.8, 0.941, 7.806], [0.658, 2.924, 11.228], [9.202, 10.196, 5.66], [4.15, 9.596, 12.025], [0.176, 9.542, 5.991], [4.175, 7.328, 16.919], [9.549, 5.746, 5.912], [6.685, 3.667, 13.531], [0.932, 5.189, 14.599], [5.148, 8.707, 6.02], [6.307, 1.23, 8.453], [0.181, 9.492, 7.605], [1.491, 8.862, 11.255], [4.206, 2.415, 16.639], [9.457, 7.932, 9.545], [4.472, 6.81, 10.653], [7.446, 4.759, 9.26], [5.132, 10.328, 6.276], [2.912, 3.592, 14.583], [1.743, 5.409, 6.076], [5.978, 4.854, 8.518], [1.672, 5.04, 17.133], [0.517, 6.892, 7.883], [3.393, 1.896, 9.816], [3.562, 6.943, 12.014], [0.481, 6.482, 6.309], [0.49, 7.967, 5.524], [2.345, 2.781, 5.591], [3.814, 0.568, 5.731], [4.734, 9.344, 10.509], [1.512, 8.75, 9.649], [9.606, 3.499, 11.511], [2.765, 4.144, 6.446], [6.256, 7.944, 6.951], [7.909, 3.249, 9.635], [4.258, 8.186, 12.844], [8.501, 5.274, 8.188], [8.221, 3.623, 13.982], [6.557, 0.323, 5.614], [7.849, 10.387, 6.544], [10.043, 0.446, 12.189], [0.026, 9.443, 11.71], [1.267, 0.123, 5.419], [0.945, 2.798, 9.652], [5.297, 0.058, 7.902], [2.272, 2.344, 8.762], [1.971, 1.234, 7.632], [5.749, 4.013, 7.128], [7.004, 6.656, 6.333], [8.344, 7.285, 10.569], [9.932, 2.205, 22.762], [1.654, 0.475, 19.481], [7.216, 3.982, 19.552], [0.925, 5.708, 18.96], [7.376, 8.177, 14.494], [3.534, 3.954, 23.189], [2.092, 7.452, 21.667], [4.683, 5.702, 22.755], [0.713, 2.314, 19.101], [2.198, 1.07, 15.016], [1.684, 9.714, 17.086], [9.93, 5.704, 22.771], [5.932, 5.703, 21.17], [5.974, 0.452, 23.137], [8.357, 0.362, 17.641], [2.038, 3.968, 19.522], [8.782, 7.455, 23.198], [4.022, 3.012, 12.518], [8.786, 0.461, 23.197], [7.106, 0.432, 19.536], [8.783, 3.953, 23.193], [4.681, 9.2, 22.761], [0.88, 9.119, 18.879], [0.682, 9.198, 21.186], [7.117, 2.214, 17.516], [8.493, 3.717, 17.863], [9.035, 6.25, 14.704], [0.725, 3.956, 23.136], [6.619, 7.412, 19.466], [4.761, 3.819, 19.078], [4.535, 0.049, 15.645], [3.21, 9.201, 21.373], [1.86, 7.44, 19.595], [3.49, 5.591, 12.848], [1.016, 6.687, 15.893], [8.461, 2.205, 21.374], [0.726, 0.454, 23.136], [7.347, 7.454, 21.664], [0.054, 2.745, 14.054], [3.534, 7.452, 23.188], [9.933, 9.204, 22.773], [5.999, 5.555, 18.962], [8.46, 9.206, 21.386], [3.206, 5.703, 21.372], [4.161, 1.796, 14.652], [0.689, 2.203, 21.18], [2.865, 7.297, 16.001], [4.593, 0.58, 18.816], [0.68, 5.707, 21.184], [3.213, 2.201, 21.379], [5.975, 3.959, 23.136], [5.841, 2.128, 19.048], [3.535, 0.45, 23.192], [5.767, 9.276, 19.067], [10.021, 0.833, 16.346], [4.337, 5.92, 17.768], [7.675, 0.401, 15.623], [7.348, 0.455, 21.669], [9.576, 3.485, 16.262], [8.459, 5.706, 21.383], [5.974, 7.449, 23.132], [7.086, 6.294, 15.293], [7.345, 3.956, 21.664], [0.795, 10.278, 15.365], [4.681, 2.202, 22.768], [6.896, 9.376, 17.474], [5.935, 2.209, 21.185], [10.005, 4.329, 19.014], [0.724, 7.455, 23.145], [5.935, 9.198, 21.179], [2.096, 3.952, 21.663], [2.097, 0.451, 21.665], [4.798, 1.816, 11.137], [5.505, 7.441, 15.988], [1.559, 3.983, 12.091], [9.738, 0.144, 13.752], [8.884, 1.904, 14.94], [9.358, 1.915, 18.646], [3.31, 3.906, 17.719], [1.987, 7.394, 11.774], [6.83, 3.132, 11.944], [6.266, 9.523, 15.574], [9.18, 8.096, 13.747], [1.831, 2.323, 17.444], [3.277, 0.594, 17.252], [0.186, 7.129, 17.682], [7.207, 5.355, 17.211], [1.093, 3.276, 15.632], [0.429, 8.344, 14.798], [9.916, 4.598, 13.523], [4.751, 0.416, 12.714], [4.208, 8.564, 17.978]]}, "run_times": ["melt and quench of 2 cells with the learned potential PET-MAD, 64 runs (164 atoms): 3,988 to 5,623 s each on 4 vCPUs (AMD EPYC).", "r²SCAN relaxation, 127 runs (164 atoms): 100 to 1,087 s each on 16 vCPUs (AMD EPYC, Intel Xeon).", "HSE06 single point, 4 runs (164 atoms): 388 to 533 s each on 16 vCPUs (AMD EPYC)."]}